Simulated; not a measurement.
{"case": "Sb in place of Si at the interface of PtSi(110) on Si(111)", "method": "The results below are calculated by density functional theory, and not measured. Each follows the name of its functional. The learned potential PET-MAD relaxed 291 starting structures. From its lowest, undistorted sites and displacements of the best, r²SCAN in our DFT code (PAW, 500 eV, Gaussian smearing of 0.1 eV) relaxed 24 to 0.02 eV/Å on a shifted 3×2 k-mesh, and gave the listed sites' values on 6×4. The slab has a dipole correction. Its two ends are held, at the distance that PET-MAD's relaxation or else the clean cell gave, unless r²SCAN's stress across it was over 0.3 GPa and so reset that. HSE06, also in our DFT code, ran on the whole cell at r²SCAN's structures. Its value is its difference from r²SCAN on 3×2, added to r²SCAN's. Taking that on 2×1 instead moves the energies and shifts that are given by up to 0.02 eV. For 1 of HSE06's sites our DFT code warned that a state with a gap or unpaired electrons might lie lower, which wasn't pursued. Band edges are the bulk crystal's in the same functional, placed in the cell by the potential at its atoms. For the lower density, only each region's lowest site, and any undistorted rival of a distorted one, were relaxed again by r²SCAN in a wider cell, with spin where they had it and values on 3×3. The meshes leave a change of under about 0.03 eV between the densities unresolved. A site has spin only where a moment is given. Nothing has spin–orbit coupling.", "check_against_measurements": "This method failed its check against measurements: r²SCAN missed 14 segregation and partition energies at silicides and germanides by 0.46 eV (root mean square), against 0.28 eV for guessing zero, though nearly all of those rest on one study each and about half weren't at equilibrium. Its shifts at the lowest site missed 22 measured changes in the effective barrier, mostly at unknown densities of dopant, by 0.26 eV, against 0.29 eV for guessing no change, and had the right sign for only 11 of the 15 that were 0.1 eV or more. No measurement tested the segregation energy from the semiconductor's interior, which site is lowest, the barriers themselves, or any value in HSE06 or at the lower density.", "numerical_checks": "In 24 cases at contacts, r²SCAN single points in VASP came within 0.08 eV of our DFT code's for one segregation energy each and any shift, and a finer k-mesh moved those by up to 0.04 eV. A longer search found no lower site for that energy but for a form of Se in Si that only a dense sheet can take. A slab thinner by a fifth moved four dopants' energies at one contact by up to 0.07 eV from the semiconductor's interior and 0.13 eV from the metal's.", "limits": "This is one ordered interface at 0 K, with one dopant atom in each cell. It has no steps, dislocations, vacancies, clusters or second phases, which can dominate a real sample, and nothing tests whether so much of the dopant would dissolve.", "interface": "Calculated figures here are r²SCAN's, unless another method is named. PtSi (MnP type, space group Pnma, with a = 5.61, b = 3.61 and c = 5.95 Å before straining) is laid with its (110) face on Si(111), and its [0 0 1] direction along the semiconductor's [1 0 −1]. The semiconductor has r²SCAN's own lattice, and the contact is strained to fit it, by −2.9% along that direction and −0.1% across it. That leaves it under a mean compression of 2.8 GPa, which a relaxed film lacks. That stress raises a dopant's energy inside the contact by about 0.09 eV for each 5 Å³ that it adds, and does the opposite for one that shrinks the crystal. This orientation was picked because it fits a small cell, and needn't be the one in which a real film grows. Inside the contact, atoms have relaxed 0.09 Å (root mean square) off the strained crystal's sites. The Si ends in a plane of 6 Si. The next plane has 6 Si, and the one over it 5 Pt. At the interface, 3 Si and 1 Pt lie off the contact's own sites, and are counted with it. The bonds from the semiconductor to the contact, up to 1.2 times the sum of the covalent radii, are 6 Si–Si of 2.29 to 2.46 Å. The contact lacks 1 Pt, whose site 3.7 Å over the boundary is empty. The slab has 29 Å of the semiconductor under 16 Å of the contact. The contact's far face is held on the strained crystal's sites, and is bare. Hydrogen closes every bond of the semiconductor's far face. The learned potential PET-MAD searched over where each crystal ends and how the two lie, with single atoms of Pt and Si added or removed, and r²SCAN relaxed 10 of its lowest structures. The lowest of those was taken. Short anneals with that potential then found no lower arrangement of the same atoms, and in r²SCAN another is only 0.17 eV higher. The search may have missed a lower structure, and kept only abrupt ones, so any mixing or further reaction of the two crystals is left out. The structure wasn't compared with a measured one.", "definitions": "The segregation energy is that of the cell with Sb on the lowest site found at the interface, less that with it on the lowest found in one side's interior, both in place of Si. It is negative where the dopant prefers the interface, which reaches from about 4.6 Å under the boundary to 3.6 Å over it. The boundary is the height at which Si, below, meets PtSi. The energies in sites count from that lowest site at the interface. Every cell is neutral and has one dopant, so in an interior too the dopants form a sheet. Its carriers can pass to the other side, 1 to 2 nm away, so that reference isn't a bulk crystal's at a set Fermi level. The shift is the doped cell's barrier for electrons less the clean cell's, from the electrostatic potential at the deep atoms of each side, so that it includes any band bending in the first 1 to 2 nm. The barrier for holes changes by as much the other way. A barrier lies between the Fermi level and a band edge of bulk Si, and is negative where the Fermi level is in that band. Sb was also tried in place of Pt or as an interstitial, with DFT only where the potential put that near the lowest. Sites that replace different atoms are compared at the chemical potentials that the crystals Si and PtSi set.", "warnings": ["Some of these results are doubtful; see the notes after them."], "dopant_density_in_1e14_per_cm2": 1.3, "segregation_energy_eV": {"from the interior of Si": {"r2SCAN": -1.1, "HSE06": -1.18}, "from the interior of PtSi": {"r2SCAN": -1.55, "HSE06": -1.53}}, "electron_barrier_shift_eV": {"r2SCAN": -0.08, "HSE06": -0.1}, "lowest_site_at_the_interface": {"relaxed_in": "r2SCAN", "place": "the first atomic layer of PtSi", "sort": "in place of Si", "height_over_the_boundary_A": 1.2, "neighbours": "3 Si at 2.61 to 3.01 Å and 3 Pt at 2.81 to 3.00 Å", "replaces_atom": 126}, "partition_energy_eV": {"inside PtSi less inside Si": {"r2SCAN": 0.44, "HSE06": 0.34}}, "barriers_eV": {"r2SCAN": {"clean": {"for electrons": 0.39, "for holes": 0.38}, "doped": {"for electrons": 0.31, "for holes": 0.46}}, "HSE06": {"clean": {"for electrons": 0.56, "for holes": 0.59}, "doped": {"for electrons": 0.46, "for holes": 0.69}}}, "at_a_lower_density_in_r2SCAN": {"dopant_density_in_1e14_per_cm2": 0.65, "segregation_energy_eV": {"from the interior of Si": -1.06, "from the interior of PtSi": -1.6}, "electron_barrier_shift_eV": -0.05, "neighbours_at_the_interface": "3 Si at 2.60 to 2.98 Å and 3 Pt at 2.81 to 2.99 Å"}, "sites": [{"relaxed_in": "r2SCAN", "place": "the interior of Si", "sort": "in place of Si", "height_over_the_boundary_A": -14.5, "neighbours": "4 Si at 2.56 to 2.57 Å", "replaces_atom": 52, "counts_as_the_interface": false, "energy_eV": {"r2SCAN": 1.1, "HSE06": 1.18}, "raises_the_upper_ends_levels_against_the_lowers_by_eV": {"r2SCAN": 0.43}}, {"relaxed_in": "r2SCAN", "place": "the sixth atomic layer of Si", "sort": "in place of Si", "height_over_the_boundary_A": -8.2, "neighbours": "4 Si at 2.57 Å", "replaces_atom": 89, "counts_as_the_interface": false, "energy_eV": {"r2SCAN": 1.01}, "raises_the_upper_ends_levels_against_the_lowers_by_eV": {"r2SCAN": 0.39}}, {"relaxed_in": "r2SCAN", "place": "the third atomic layer of Si", "sort": "in place of Si", "height_over_the_boundary_A": -4.1, "neighbours": "4 Si at 2.57 to 2.63 Å", "replaces_atom": 114, "counts_as_the_interface": true, "energy_eV": {"r2SCAN": 0.79, "HSE06": 0.8}, "electron_barrier_shift_eV": {"r2SCAN": -0.39, "HSE06": -0.55}}, {"relaxed_in": "r2SCAN", "place": "the first atomic layer of Si", "sort": "in place of Si", "height_over_the_boundary_A": -1.0, "neighbours": "4 Si at 2.58 to 2.69 Å", "replaces_atom": 125, "counts_as_the_interface": true, "energy_eV": {"r2SCAN": 0.46}, "electron_barrier_shift_eV": {"r2SCAN": -0.34}}, {"relaxed_in": "r2SCAN", "place": "the first atomic layer of PtSi", "sort": "in place of Si", "height_over_the_boundary_A": 0.9, "neighbours": "4 Si at 2.55 to 2.81 Å and 2 Pt at 2.72 to 2.97 Å", "replaces_atom": 123, "largest_move_of_another_atom_A": 0.7, "counts_as_the_interface": true, "energy_eV": {"r2SCAN": 0.48}, "electron_barrier_shift_eV": {"r2SCAN": -0.1}}, {"relaxed_in": "r2SCAN", "place": "the first atomic layer of PtSi", "sort": "in place of Si", "height_over_the_boundary_A": 1.1, "neighbours": "2 Si at 2.58 to 2.68 Å and 3 Pt at 2.69 to 2.85 Å", "replaces_atom": 117, "moved_off_that_site_A": 1.0, "largest_move_of_another_atom_A": 0.9, "counts_as_the_interface": true, "energy_eV": {"r2SCAN": 0.18}, "electron_barrier_shift_eV": {"r2SCAN": 0.05}}, {"relaxed_in": "r2SCAN", "place": "the first atomic layer of PtSi", "sort": "in place of Si", "height_over_the_boundary_A": 1.1, "neighbours": "2 Si at 2.59 to 2.87 Å and 3 Pt at 2.71 to 2.91 Å", "replaces_atom": 117, "moved_off_that_site_A": 1.0, "counts_as_the_interface": true, "energy_eV": {"r2SCAN": 0.31}, "electron_barrier_shift_eV": {"r2SCAN": 0.05}}, {"relaxed_in": "r2SCAN", "place": "the first atomic layer of PtSi", "sort": "in place of Si", "height_over_the_boundary_A": 1.2, "neighbours": "3 Si at 2.61 to 3.01 Å and 3 Pt at 2.81 to 3.00 Å", "replaces_atom": 126, "counts_as_the_interface": true, "energy_eV": {"r2SCAN": 0.0, "HSE06": 0.0}, "electron_barrier_shift_eV": {"r2SCAN": -0.08, "HSE06": -0.1}}, {"relaxed_in": "r2SCAN", "place": "the interior of PtSi", "sort": "in place of Si", "height_over_the_boundary_A": 7.3, "neighbours": "6 Pt at 2.61 to 2.88 Å", "replaces_atom": 145, "counts_as_the_interface": false, "energy_eV": {"r2SCAN": 1.55, "HSE06": 1.53}}, {"relaxed_in": "r2SCAN", "place": "the interior of PtSi", "sort": "in place of Si", "height_over_the_boundary_A": 7.9, "neighbours": "6 Pt at 2.60 to 2.80 Å", "replaces_atom": 170, "counts_as_the_interface": false, "energy_eV": {"r2SCAN": 1.59}}], "change_in_an_electrons_potential_energy": {"about": "In r²SCAN, with the dopant on that lowest site: the median over the other atoms in slices of 4 Å, against the deep atoms of Si.", "height_over_the_boundary_A": [-30, -27, -23, -18, -14, -10, -6, -2, 2, 6, 10, 14, 16], "eV": [0.0, 0.0, 0.0, 0.0, 0.0, 0.0, 0.0, -0.02, 0.03, 0.07, 0.08, 0.08, 0.09]}, "structures": {"about": "Cartesian positions in Å, both relaxed in r²SCAN. The doped one has the lowest site at the interface, and began from PET-MAD's relaxed structure. Atoms count from 1.", "cell": [[0.0, 6.6678, 0.0], [-11.5489, 0.0, 0.0], [0.0, 0.0, 61.2814]], "boundary_z": 38.18, "held_atoms": [1, 2, 8, 9, 15, 16, 22, 23, 29, 30, 36, 37, 43, 44, 45, 46, 47, 48, 179, 180, 181, 182, 183, 184, 185, 203, 204, 205, 206, 207, 208, 209], "clean": ["Si -3.852 2.207 7.995", "Si -1.927 3.318 8.755", "Si -1.927 3.312 11.110", "Si -0.002 4.423 11.896", "Si -0.003 4.419 14.253", "Si -9.627 5.529 15.039", "Si -9.627 5.525 17.397", "Si -5.777 5.540 7.995", "Si -3.852 6.652 8.755", "Si -3.852 6.646 11.109", "Si -1.927 1.089 11.896", "Si -1.927 1.085 14.253", "Si -0.003 2.195 15.039", "Si -0.003 2.191 17.397", "Si -0.002 2.207 7.995", "Si -9.627 3.318 8.755", "Si -9.627 3.312 11.110", "Si -7.702 4.423 11.896", "Si -7.702 4.419 14.253", "Si -5.777 5.529 15.039", "Si -5.777 5.525 17.396", "Si -1.927 5.540 7.995", "Si -0.002 6.652 8.755", "Si -0.002 6.646 11.110", "Si -9.627 1.089 11.896", "Si -9.627 1.085 14.253", "Si -7.702 2.195 15.039", "Si -7.702 2.191 17.397", "Si -7.702 2.207 7.995", "Si -5.777 3.318 8.755", "Si -5.777 3.312 11.109", "Si -3.852 4.423 11.896", "Si -3.852 4.419 14.253", "Si -1.927 5.529 15.039", "Si -1.928 5.524 17.397", "Si -9.627 5.540 7.995", "Si -7.702 6.652 8.755", "Si -7.702 6.646 11.109", "Si -5.777 1.089 11.896", "Si -5.777 1.085 14.253", "Si -3.852 2.195 15.040", "Si -3.852 2.191 17.397", "H -3.852 2.207 6.500", "H -5.777 5.540 6.500", "H -0.002 2.207 6.500", "H -1.927 5.540 6.500", "H -7.702 2.207 6.500", "H -9.627 5.540 6.500", "Si -7.702 6.635 18.183", "Si -7.702 6.631 20.540", "Si -5.777 1.074 21.326", "Si -5.777 1.070 23.684", "Si -3.851 2.179 24.472", "Si -3.851 2.175 26.831", "Si -1.925 3.284 27.621", "Si -1.924 3.279 29.981", "Si 0.004 4.394 30.771", "Si -11.539 4.393 33.133", "Si -9.615 5.519 33.952", "Si -9.627 3.301 18.183", "Si -9.627 3.297 20.540", "Si -7.703 4.408 21.327", "Si -7.704 4.404 23.685", "Si -5.777 5.514 24.467", "Si -5.777 5.509 26.823", "Si -3.851 6.616 27.610", "Si -3.850 6.608 29.966", "Si -1.942 1.057 30.776", "Si -1.953 1.049 33.141", "Si 0.000 2.147 33.860", "Si -3.852 6.635 18.182", "Si -3.853 6.630 20.540", "Si -1.928 1.072 21.326", "Si -1.929 1.067 23.684", "Si -0.005 2.177 24.469", "Si -0.006 2.171 26.826", "Si -9.632 3.282 27.608", "Si -9.634 3.276 29.962", "Si -7.717 4.388 30.742", "Si -7.726 4.386 33.095", "Si -5.800 5.490 33.830", "Si -5.777 3.302 18.183", "Si -5.777 3.298 20.541", "Si -3.852 4.407 21.327", "Si -3.851 4.403 23.685", "Si -1.926 5.512 24.473", "Si -1.924 5.507 26.831", "Si -0.005 6.621 27.628", "Si -0.005 6.619 29.991", "Si -9.616 1.056 30.761", "Si -9.601 1.056 33.121", "Si -7.660 2.169 33.891", "Si -0.003 6.635 18.183", "Si -0.003 6.630 20.540", "Si -9.628 1.073 21.326", "Si -9.628 1.068 23.683", "Si -7.704 2.179 24.467", "Si -7.705 2.174 26.823", "Si -5.781 3.285 27.606", "Si -5.785 3.281 29.960", "Si -3.858 4.380 30.748", "Si -3.864 4.368 33.101", "Si -1.943 5.473 33.883", "Si -1.927 3.301 18.183", "Si -1.927 3.296 20.541", "Si -0.003 4.407 21.327", "Si -0.002 4.402 23.685", "Si -9.629 5.514 24.474", "Si -9.629 5.510 26.834", "Si -7.700 6.620 27.612", "Si -7.696 6.616 29.969", "Si -5.766 1.061 30.747", "Si -5.752 1.060 33.101", "Si -3.867 2.178 33.982", "Si -9.608 5.521 36.344", "Si -7.639 -0.007 37.115", "Si -6.951 -0.052 39.418", "Si -0.013 2.095 36.195", "Si -9.594 3.217 36.851", "Si -9.608 3.187 39.135", "Si -5.817 5.487 36.163", "Si -3.903 6.565 36.942", "Si -4.335 6.084 39.184", "Si -7.605 2.176 36.253", "Si -5.792 3.370 37.217", "Si -5.982 4.201 39.527", "Si -1.959 5.430 36.228", "Si -0.075 6.554 37.040", "Si -0.489 6.509 39.362", "Si -3.883 2.185 36.387", "Si -1.878 3.214 37.075", "Si -1.465 3.092 39.383", "Pt -2.300 5.265 40.411", "Pt -11.103 1.701 40.481", "Pt -11.180 4.496 40.274", "Pt -1.723 0.755 42.190", "Si -10.027 6.392 41.382", "Si -0.925 4.777 42.452", "Si -3.075 2.366 40.935", "Pt -2.536 3.163 43.430", "Pt -11.073 6.275 43.600", "Pt -10.482 2.125 44.845", "Pt -1.793 5.397 45.136", "Si -9.821 4.526 44.544", "Si -1.192 2.918 45.481", "Si -3.062 0.546 44.104", "Si -0.095 2.467 42.759", "Pt -8.281 4.800 40.372", "Pt -5.227 1.336 40.470", "Pt -4.718 3.984 41.656", "Pt -7.609 0.552 41.910", "Si -3.901 6.458 41.647", "Si -6.941 4.788 42.402", "Si -8.968 2.427 41.285", "Pt -8.206 3.086 43.467", "Pt -5.358 6.225 43.523", "Pt -4.724 2.067 44.913", "Pt -7.555 5.384 45.150", "Si -4.067 4.538 44.557", "Si -6.956 2.919 45.561", "Si -8.841 0.473 44.016", "Si -5.951 2.148 42.805", "Pt -2.478 1.158 46.547", "Pt -11.125 4.328 46.629", "Pt -10.481 0.140 48.031", "Pt -1.800 3.454 48.199", "Si -9.838 2.607 47.628", "Si -1.174 0.973 48.625", "Si -3.079 5.241 47.151", "Si -0.178 0.328 45.985", "Pt -2.472 5.855 49.625", "Pt -11.104 2.452 49.676", "Pt -10.495 4.821 51.179", "Pt -1.780 1.503 51.172", "Si -9.821 0.681 50.695", "Si -1.231 5.729 51.818", "Si -3.085 3.313 50.243", "Si -0.193 5.005 49.117", "Pt -2.461 3.920 52.719", "Pt -11.122 0.528 52.673", "Pt -10.461 2.881 54.221", "Pt -1.799 6.273 54.267", "Si -9.849 5.413 53.706", "Si -1.187 3.741 54.781", "Si -3.072 1.388 53.234", "Si -0.204 3.002 52.306", "Pt -8.269 1.156 46.547", "Pt -5.337 4.373 46.639", "Pt -4.711 0.131 48.035", "Pt -7.574 3.476 48.182", "Si -4.054 2.616 47.614", "Si -6.973 0.978 48.618", "Si -8.885 5.240 47.133", "Si -5.983 0.302 45.994", "Pt -8.251 5.853 49.632", "Pt -5.331 2.438 49.654", "Pt -4.718 4.812 51.173", "Pt -7.555 1.508 51.166", "Si -4.046 0.677 50.688", "Si -7.005 5.729 51.817", "Si -8.861 3.320 50.239", "Si -5.976 5.006 49.134", "Pt -8.235 3.920 52.719", "Pt -5.348 0.528 52.673", "Pt -4.686 2.881 54.221", "Pt -7.574 6.273 54.267", "Si -4.074 5.413 53.706", "Si -6.962 3.741 54.781", "Si -8.847 1.388 53.234", "Si -5.978 3.001 52.304"], "doped": ["Si -3.852 2.207 7.874", "Si -1.927 3.318 8.633", "Si -1.935 3.311 10.988", "Si -0.011 4.421 11.774", "Si -0.017 4.415 14.131", "Si -9.642 5.525 14.917", "Si -9.648 5.519 17.275", "Si -5.777 5.540 7.874", "Si -3.852 6.652 8.633", "Si -3.859 6.645 10.988", "Si -1.935 1.087 11.774", "Si -1.941 1.081 14.131", "Si -0.018 2.191 14.917", "Si -0.024 2.185 17.274", "Si -0.002 2.207 7.874", "Si -9.626 3.318 8.633", "Si -9.634 3.311 10.988", "Si -7.710 4.421 11.774", "Si -7.716 4.415 14.131", "Si -5.792 5.525 14.917", "Si -5.798 5.519 17.274", "Si -1.927 5.540 7.874", "Si -0.002 6.652 8.633", "Si -0.010 6.645 10.988", "Si -9.635 1.087 11.775", "Si -9.641 1.081 14.131", "Si -7.717 2.191 14.917", "Si -7.723 2.185 17.274", "Si -7.702 2.207 7.874", "Si -5.777 3.318 8.633", "Si -5.784 3.311 10.988", "Si -3.860 4.421 11.774", "Si -3.866 4.415 14.131", "Si -1.942 5.525 14.917", "Si -1.949 5.519 17.274", "Si -9.626 5.540 7.874", "Si -7.702 6.652 8.633", "Si -7.709 6.645 10.988", "Si -5.785 1.087 11.774", "Si -5.791 1.081 14.131", "Si -3.867 2.191 14.917", "Si -3.873 2.185 17.274", "H -3.852 2.207 6.379", "H -5.777 5.540 6.379", "H -0.002 2.207 6.379", "H -1.927 5.540 6.379", "H -7.701 2.207 6.379", "H -9.626 5.540 6.379", "Si -7.724 6.629 18.061", "Si -7.730 6.624 20.418", "Si -5.805 1.067 21.203", "Si -5.811 1.063 23.561", "Si -3.886 2.171 24.351", "Si -3.892 2.166 26.711", "Si -1.965 3.273 27.502", "Si -1.968 3.266 29.865", "Si -0.043 4.378 30.662", "Si -11.589 4.372 33.031", "Si -9.673 5.505 33.858", "Si -9.648 3.295 18.060", "Si -9.655 3.289 20.417", "Si -7.731 4.400 21.204", "Si -7.737 4.395 23.561", "Si -5.812 5.507 24.343", "Si -5.818 5.503 26.698", "Si -3.890 6.606 27.487", "Si -3.893 6.599 29.843", "Si -1.979 1.040 30.652", "Si -1.986 1.027 33.017", "Si -0.054 2.134 33.785", "Si -3.874 6.629 18.060", "Si -3.880 6.623 20.417", "Si -1.957 1.065 21.204", "Si -1.963 1.058 23.562", "Si -0.040 2.168 24.347", "Si -0.047 2.160 26.704", "Si -9.674 3.272 27.487", "Si -9.684 3.263 29.843", "Si -7.769 4.381 30.624", "Si -7.784 4.380 32.980", "Si -5.852 5.509 33.675", "Si -5.799 3.296 18.060", "Si -5.805 3.290 20.417", "Si -3.881 4.399 21.203", "Si -3.887 4.393 23.561", "Si -1.962 5.501 24.347", "Si -1.967 5.494 26.704", "Si -0.048 6.605 27.496", "Si -0.056 6.596 29.856", "Si -9.680 1.038 30.630", "Si -9.683 1.029 32.986", "Si -7.746 2.139 33.720", "Si -0.025 6.629 18.060", "Si -0.031 6.623 20.418", "Si -9.656 1.065 21.203", "Si -9.663 1.059 23.561", "Si -7.739 2.171 24.345", "Si -7.746 2.166 26.702", "Si -5.823 3.282 27.481", "Si -5.832 3.282 29.834", "Si -3.902 4.372 30.631", "Si -3.910 4.362 32.987", "Si -1.988 5.457 33.783", "Si -1.949 3.295 18.060", "Si -1.955 3.289 20.418", "Si -0.031 4.399 21.204", "Si -0.037 4.392 23.561", "Si -9.663 5.504 24.349", "Si -9.670 5.498 26.707", "Si -7.744 6.610 27.488", "Si -7.749 6.606 29.845", "Si -5.814 1.060 30.602", "Si -5.807 1.067 32.947", "Si -3.900 2.154 33.830", "Si -9.674 5.509 36.262", "Si -7.703 -0.024 37.037", "Si -7.091 0.013 39.398", "Si -0.075 2.088 36.140", "Si -9.650 3.212 36.804", "Si -9.611 3.188 39.110", "Si -5.878 5.530 35.999", "Si -3.953 6.533 36.854", "Si -4.278 6.084 39.126", "Si -7.732 2.122 36.063", "Si -5.875 3.335 36.775", "Sb -5.955 3.898 39.326", "Si -2.008 5.411 36.136", "Si -0.140 6.542 36.985", "Si -0.544 6.501 39.323", "Si -3.906 2.142 36.222", "Si -1.949 3.203 37.023", "Si -1.535 3.090 39.363", "Pt -2.333 5.262 40.444", "Pt -11.167 1.693 40.441", "Pt -11.232 4.477 40.200", "Pt -1.761 0.786 42.180", "Si -10.084 6.386 41.350", "Si -0.897 4.762 42.437", "Si -3.140 2.412 40.973", "Pt -2.441 3.138 43.545", "Pt -11.092 6.297 43.570", "Pt -10.457 2.124 44.855", "Pt -1.797 5.427 45.129", "Si -9.832 4.543 44.523", "Si -1.156 2.900 45.555", "Si -3.055 0.569 44.120", "Si -0.081 2.447 42.767", "Pt -8.350 4.861 40.439", "Pt -5.269 1.321 40.358", "Pt -4.612 4.023 42.003", "Pt -7.609 0.598 41.906", "Si -3.938 6.512 41.627", "Si -6.920 4.831 42.427", "Si -9.023 2.408 41.246", "Pt -8.220 3.106 43.425", "Pt -5.370 6.334 43.545", "Pt -4.711 2.061 44.998", "Pt -7.568 5.405 45.117", "Si -4.066 4.559 44.510", "Si -6.974 2.929 45.529", "Si -8.850 0.487 43.998", "Si -5.952 2.157 42.839", "Pt -2.465 1.134 46.598", "Pt -11.121 4.362 46.624", "Pt -10.472 0.146 48.051", "Pt -1.797 3.469 48.179", "Si -9.832 2.626 47.611", "Si -1.171 0.962 48.652", "Si -3.078 5.246 47.145", "Si -0.161 0.326 45.990", "Pt -2.472 5.847 49.657", "Pt -11.102 2.462 49.658", "Pt -10.494 4.815 51.182", "Pt -1.779 1.516 51.167", "Si -9.820 0.694 50.695", "Si -1.227 5.727 51.824", "Si -3.086 3.319 50.234", "Si -0.196 5.009 49.124", "Pt -2.461 3.920 52.719", "Pt -11.122 0.528 52.674", "Pt -10.461 2.881 54.221", "Pt -1.799 6.273 54.267", "Si -9.849 5.413 53.706", "Si -1.187 3.741 54.781", "Si -3.072 1.388 53.234", "Si -0.203 3.006 52.307", "Pt -8.261 1.162 46.549", "Pt -5.342 4.395 46.592", "Pt -4.707 0.098 48.079", "Pt -7.571 3.490 48.161", "Si -4.059 2.625 47.585", "Si -6.973 0.978 48.621", "Si -8.876 5.262 47.125", "Si -5.987 0.286 46.040", "Pt -8.253 5.858 49.647", "Pt -5.332 2.455 49.618", "Pt -4.720 4.801 51.190", "Pt -7.549 1.522 51.160", "Si -4.051 0.692 50.685", "Si -7.006 5.731 51.821", "Si -8.855 3.330 50.227", "Si -5.986 4.997 49.153", "Pt -8.235 3.920 52.719", "Pt -5.348 0.528 52.674", "Pt -4.686 2.881 54.221", "Pt -7.573 6.273 54.267", "Si -4.074 5.413 53.706", "Si -6.962 3.741 54.781", "Si -8.847 1.388 53.234", "Si -5.979 3.003 52.311"]}, "notes_on_the_results": {"warnings": ["On some of the other sites r²SCAN's Fermi level reaches a band edge, which limits their shifts."]}, "run_times": ["r²SCAN relaxation in our DFT code, 31 runs (210 atoms): 246 to 856 s each on 16 vCPUs (AMD EPYC, Intel Xeon).", "search of the dopant's sites with the learned potential PET-MAD (210 atoms): 1,286 s on 16 vCPUs (AMD EPYC).", "r²SCAN single point in our DFT code, 24 runs (210 atoms): 53 to 690 s each on 16 vCPUs (AMD EPYC).", "HSE06 single point in our DFT code, 5 runs (210 atoms): 353 to 654 s each on 32 vCPUs (AMD EPYC).", "HSE06 single point in our DFT code, 5 runs (210 atoms): 205 to 276 s each on 16 vCPUs (AMD EPYC).", "r²SCAN relaxation in our DFT code, 4 runs (420 atoms): 568 to 833 s each on 32 vCPUs (AMD EPYC).", "r²SCAN single point in our DFT code, 4 runs (420 atoms): 412 to 747 s each on 32 vCPUs (AMD EPYC).", "r²SCAN band edges of a bulk crystal in our DFT code, 2 runs (2 atoms): 5 s each on 16 vCPUs (AMD EPYC).", "HSE06 band edges of a bulk crystal in our DFT code (2 atoms): 7 s on 16 vCPUs (AMD EPYC)."]}